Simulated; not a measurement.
{"formula": "SrFe4O8", "space_group": "P-1", "property": "refractive index and optical absorption", "method": {"name": "r²SCAN+U by independent particles, moved to HSE06's gap, without excitons, local fields, phonons or spin–orbit coupling", "program": "dft", "known_error": "We have no test on magnets, and in our tests on 54 other crystals with direct gaps over 1.2 eV, it missed the refractive index measured below the gap by 3% on average."}, "notes": ["HSE06 can hold up moments and open a false gap in a compound that is really a metal, as many with one d electron or a mixed valence are.", "The onsets share the error of HSE06's gap. In our tests on 44 magnetic insulators of 3d metals, HSE06 missed the measured gap, mostly an edge of absorption, by 0.7 eV on average, and was usually too wide.", "Coordinates of k are in the reciprocal axes of the conventional cell.", "The remaining notes are on the crystal's structure and ground state.", "In our tests on oxides, the gap in r²SCAN with a U missed measured ones by 0.5 eV on average, and was about as often too wide as too narrow.", "r²SCAN+U can choose the wrong magnetic order, or give one to a crystal that really has none."], "caution": "Some of these results are doubtful; see the notes after them.", "values": {"refractive_index_at_long_wavelengths": 2.22, "electronic_permittivity": 4.92, "refractive_index_at_589_nm": 2.41, "refractive_index_at_589_nm_by_polarisation": {"at 25° from c": 1.96, "at 53° from a": 2.33, "at 29° from b": 2.84}, "birefringence_at_long_wavelengths": 0.571, "birefringence_at_589_nm": 0.88, "abbe_number": null, "onset_of_direct_absorption_at_1_per_μm_eV": 1.88, "onset_above_band_gap_eV": 0.23, "onset_of_direct_absorption_at_10_per_μm_eV": 2.98, "direct_absorption_at_589_nm_per_μm": 1.3, "efficiency_of_an_ideal_solar_cell_0.5_μm_thick_by_direct_absorption_percent": 21.1}, "structure": {"cell": {"a": 5.832, "b": 5.946, "c": 6.798, "alpha": 65.11, "beta": 65.23, "gamma": 60.85}, "sites": [["Sr", "1a", 0, 0, 0], ["Fe", "1b", 0, 0, 0.5], ["Fe", "1f", 0.5, 0, 0.5], ["Fe", "1g", 0, 0.5, 0.5], ["Fe", "1h", 0.5, 0.5, 0.5], ["O", "2i", 0.2136, 0.1979, 0.3297], ["O", "2i", 0.2157, 0.7014, 0.3244], ["O", "2i", 0.2602, 0.2821, 0.6695], ["O", "2i", 0.2621, 0.7851, 0.6711]], "relaxed_in": "r²SCAN+U (U = 2.5 eV on Fe)", "starting_structure": "a guess, made by putting other elements into another crystal's structure, and relaxing or resizing it with learned potentials"}, "ground_state": {"method": "r²SCAN+U", "program": "dft", "energy_above_hull_meV_per_atom": 126, "magnetic_order": "ferrimagnetic"}, "notes_on_the_results": {"notes": ["Every transition is moved up by 1.03 eV, which makes the least direct gap 1.86 eV, as in HSE06. The band gap in HSE06 is 1.65 eV, and without phonons nothing is absorbed between the two.", "The transition across r²SCAN+U's least direct gap, at the zone-boundary point k = (0.5, 0.5, 0), is forbidden or nearly so: its Kane energy 2|p|²/m is under 0.01 eV. The first transition at that point whose mean Kane energy is 1 eV or more lies 1.49 eV higher.", "Some polarisation reaches 1 per μm at 1.86 eV, and at 3.18 eV all of them do, a spread of 1.32 eV. The first polarisation lies at 51° from b and the last at 24° from c, 78° apart.", "Up to 9 eV, the mean ε₂, smoothed by 0.1 eV, has peaks of 4.6 at 3.5 eV and 5.5 at 5.7 eV.", "Light of 589 nm lies above the direct gap, so the index there is the real part of a complex one, which we haven't tested and which can change fast with the wavelength. The mean index doesn't rise from 656 nm to 486, where it is 2.58 and 2.42, so it has no Abbe number.", "Sunlight (AM1.5G) offers 24.1 mA/cm² above the band gap of 1.65 eV, of which a film 500 nm thick on a mirror, with no reflection at its front, absorbs 17.1 by direct transitions. With only the radiative loss of a perfect absorber with that gap, a film's efficiency would be 21.1%. That is as uncertain as the absorption near the edge.", "The shift exceeds the gap that it corrects, so the strength of the absorption near the edge is uncertain. Where that absorption is strong, the index is uncertain too, even at long wavelengths. In a magnet one shift for all transitions is crude, and those within an ion's own shell, which colour many such crystals, are missing.", "The remaining notes are on the crystal's structure and ground state.", "The crystal's relaxation began in space group R-3m with 13 atoms in the primitive cell, and didn't keep that symmetry.", "Its opposed Fe moments are equal, as in an antiferromagnet, and it counts as ferrimagnetic only because no symmetry relates their sites.", "The pattern of the opposed spins is in doubt, since the order that was lowest in rougher runs seems to lack a change of structure by which the ground state gained."]}, "run_times": {"this_property": ["HSE06 single point with band energies (13 atoms, 48 k-points, bands at 5 k-points, spin-polarised): 42 s on 16 vCPUs (AMD EPYC).", "r²SCAN+U single point with independent-particle optics (13 atoms, 270 k-points, 135-point k-mesh for the optics, 126 bands, k·p interpolation between the k-points, spin-polarised): 63 s on 16 vCPUs (AMD EPYC).", "r²SCAN+U single point with independent-particle optics (13 atoms, 270 k-points, 1 k-point for the optics, 43 empty bands, spin-polarised): 57 s on 16 vCPUs (AMD EPYC).", "Together these used 43 vCPU-minutes."]}}